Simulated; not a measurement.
{"formula": "Y2Ir3Al", "space_group": "R-3m", "property": "surface energy and work function", "of": {"face": "(1 0 -1 1)", "terminations": ["half a plane of Y, with Ir at 0.57 Å beneath it as cut", "half a plane of Y, with Ir2Al at 1.67 Å beneath it as cut"]}, "method": {"name": "r²SCAN on a slab", "program": "dft", "known_error": "In our r²SCAN tests, work functions were 0.2 eV too low on average and up to 0.7 (37 faces of 16 crystals), and five elements' mean surface energies within 21% of measurement; compounds' are untested."}, "notes": ["The surface stress is rough: in our test on one face of a metal, it went from 0.8 to 1.9 N/m with the mesh and the thickness.", "The cut leaves half of one plane on each side, and a face that ends in a whole plane can have very different values.", "The cut breaks 27.2 Y–Ir (2.94 to 3.17 Å), 10.5 Y–Al (3.25 Å), 8.4 Ir–Ir (2.79 Å), 8.4 Y–Y (3.04 to 3.35 Å) and 4.2 Ir–Al (2.56 Å) bonds per nm², for the two new faces together.", "The slab's two sides differ, so its energy and stress are their means, and any pair of numbers is in the order of the terminations.", "The slab is bare and stoichiometric. A learned potential (PET-OMat) chose its cut and starting positions, from which r²SCAN relaxed it, with its middle held. A reconstruction may have been missed, and no other thickness was tried.", "The values leave out spin–orbit coupling."], "structure": {"cell": {"a": 5.572, "c": 11.931}, "sites": [["Y", "6c", 0, 0, 0.3726], ["Ir", "9d", 0.5, 0, 0.5], ["Al", "3a", 0, 0, 0]], "relaxed_in": "r²SCAN", "starting_structure": "a calculated one from the Alexandria database", "slab": {"atoms": 48, "thickness_A": 17.9, "surface_cell": {"a": 5.12, "b": 9.39, "gamma": 95.8}}}, "values": {"mean_surface_energy_J_per_m2": 1.9, "work_function_eV": [3.69, 2.93], "mean_tensile_surface_stress_averaged_over_directions_N_per_m": 1.9, "outer_atoms_move_out_from_slab_middle_A": [{"Y": -0.08}, {"Y": -0.2}]}, "ground_state": {"method": "r²SCAN", "program": "dft", "energy_above_hull_meV_per_atom": 0, "magnetic_order": "none"}, "notes_on_the_results": {"notes": ["Another cut of this face gives 1.95 J/m², as the mean of its two sides.", "Another cut of this face gives 1.9 J/m²."]}, "run_times": {"this_property": ["The learned potential PET-OMat, first guess at the structure, which DFT may not use (6 atoms): 20 s on 4 vCPUs (Intel Xeon).", "The learned potential PET-OMat, screening and relaxations of candidate slabs, 3 runs (at most 112 atoms): from 28 s (1 face) to 2.0 min (12 faces) on 16 vCPUs, summing to 3.3 min.", "r²SCAN relaxation in a fixed cell, 7 runs (cell with vacuum): from 11 s (24 atoms, 49 k-points, 4 steps) to 2.5 min (24 atoms, 56 k-points, 8 steps) on 16 vCPUs, summing to 8.2 min.", "r²SCAN single point, 10 runs: from 25 s (24 atoms, 121 k-points, cell with vacuum) to 5.8 min (48 atoms, 66 k-points, cell with vacuum) on 16 vCPUs, summing to 13 min.", "r²SCAN single point, 3 runs (6 atoms): from 80 s (1,700 k-points) to 4.3 min (1,980 k-points) on 4 vCPUs (Intel Xeon), summing to 7.0 min.", "Together these used 7.1 vCPU-hours.", "These runs were for 7 cuts of its faces together."]}}